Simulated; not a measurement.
{"formula": "Ti2GeSi", "space_group": "P2_1/m", "property": "barrier to an atom's migration", "of": {"atom": "Ge", "mechanism": "vacancy", "path": "the easiest"}, "method": {"name": "r²SCAN in a supercell, on paths from nudged elastic bands in the learned potential PET-MAD", "program": "The DFT code, with UPET 0.3.1 and ASE 3.30 for the paths", "known_error": "For vacancies in eight pure metals in our tests, plain r²SCAN missed measured barriers by 0.12 eV on average."}, "notes": ["The barrier is the least energy, above the lowest form of one isolated vacancy, at which the hops that were found join into an endless path. The energy to make the vacancy, its binding to other defects, and zero-point motion are left out.", "The supercell has 64 atoms and repeats every 10.1 Å, with the crystal's lattice held. The vacancy is neutral, since the crystal is a metal.", "The potential's own values and the size corrections come from structures that the learned potential PET-MAD relaxed and DFT didn't. The potential was trained on r²SCAN.", "Each energy has its own size correction, for the strain between the defect and its periodic copies, which the potential finds in a cell of 320 atoms.", "Fixed settings of the search for hops, unless a run says otherwise: BFGS relaxes the defect's forms to 0.015 eV/Å or for 150 steps, whichever comes first. A band starts with 5 to 9 images between its ends, and has springs of 1 eV/Å² and the improved tangent. FIRE moves it to 0.3 eV/Å or for 25 steps, and then, with its top image climbing and looser limits for the others, to 0.04 eV/Å or for 80 steps. A band that passes a resting place is split there. A top image that hasn't settled is then moved on its own, by BFGS. A hop is given up if its ends relax to other places, if over 0.12 eV/Å is left on its top image, or if an atom jumps over 2.2 Å between images. In a larger cell BFGS relaxes each form and saddle to 0.01 eV/Å or for 110 steps, with a saddle kept from moving along its band. Any band still running 120 minutes into the search is stopped, and so is any relaxation at 180 minutes.", "Fixed settings of DFT's correction of a hop: it takes up to 10 quasi-Newton steps, which start from the potential's force constants and move no atom over 0.2 Å. They end once the next is predicted to change the energy by under 0.02 eV, or 0.06 after the last that is allowed, and that change is added. A saddle whose first forces reach 0.15 eV/Å (rms) is also tested by a step off it, if any step is left."], "caution": "Some of these results are doubtful; see the notes after them.", "structure": {"cell": {"a": 5.04, "b": 3.675, "c": 6.623, "beta": 90.23}, "sites": [["Ti", "2e", 0.126, 0.25, 0.1672], ["Ti", "2e", 0.3637, 0.25, 0.6872], ["Ge", "2e", 0.8379, 0.25, 0.5505], ["Si", "2e", 0.6421, 0.25, 0.043]], "relaxed_in": "r²SCAN", "starting_structure": "an ordered model of a disordered alloy, made by putting other elements into a structure from the Materials Project or the Crystallography Open Database and relaxing it with the learned potential PET-OMat"}, "values": {"barrier_eV": 0.74, "path_crosses_the_crystal": "along b", "hops_calculated_in_DFT": [{"between": "two Ge sites", "length_Å": 2.55, "saddle_above_the_lowest_form_eV": 0.74}], "neighbours_of_the_moving_atom": {"at_the_limiting_saddle": "4 Ti at 2.51 to 2.57 Å and 2 Ge at 2.74 Å", "nearest_other_atom_there": "Ti at 3.46 Å", "nearest_Ti_there_had_they_not_moved": "2.39 to 2.47 Å", "nearest_Ti_when_it_is_on_its_lattice_site": "7 at 2.56 to 2.93 Å"}, "size_correction_in_the_barrier_eV": 0.01, "by_the_learned_potential_alone": {"barrier_eV": 0.83, "energies_along_the_limiting_hop_without_size_correction_eV": [0.0, 0.24, 0.66, 0.82, 0.63, 0.23, 0.02], "limiting_hop_bows_by_Å": 0.0}}, "ground_state": {"method": "r²SCAN", "program": "dft", "energy_above_hull_meV_per_atom": 15, "magnetic_order": "none"}, "notes_on_the_results": {"notes": ["For the vacancy, DFT's energy is that of a structure which the potential relaxed and DFT didn't, since DFT's forces on it were already small. Only hops between Ge's own sites were tried, though in an alloy a path through another element's may be lower.", "On the potential's vacancy and saddle, r²SCAN found forces of 0.07 eV/Å (rms). Relaxing the saddle in r²SCAN moved atoms by up to 0.03 Å. That took 1 step for the saddle.", "No barrier is given for all three directions, since Ge's sites don't join up in all three directions by hops of up to 6.3 Å, the longest that the search follows.", "In the supercell the potential has 0.82 eV for the saddle that limits its own easiest path, and on the same structures, with no atom moved, a second potential, PET-OMat, has 0.71 eV.", "The search follows a limited number of forms and hops, and can miss a lower path. Of 4 candidate hops, 3 were followed to a saddle."]}, "run_times": {"this_property": ["The learned potential PET-MAD, relaxations and nudged elastic bands for a vacancy's hops (63 atoms, at least 3 paths, minima and saddles relaxed again with 319 atoms): 2.0 min on 16 vCPUs (Intel Xeon).", "The learned potential PET-MAD, finite-difference Hessian to precondition DFT's steps, 2 runs (63 atoms): 58 to 59 s each on 4 vCPUs (AMD EPYC).", "r²SCAN single point, 3 runs (63 atoms, 60 k-points): 63 to 73 s each on 16 vCPUs (AMD EPYC), summing to 3.4 min.", "Together these used 93 vCPU-minutes."]}}